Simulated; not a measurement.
{"formula": "C14H15N3O5S2", "space_group": "P1", "property": "refractive index and optical absorption", "method": {"name": "r²SCAN+rVV10 by independent particles, moved to HSE06's gap, without excitons, local fields, phonons or spin–orbit coupling", "program": "dft", "known_error": "In our tests on three crystals of molecules or rare-gas atoms the refractive index was 6 to 9% too high, partly because their relaxed cells are denser than the measured ones."}, "notes": ["Local fields, which are strong in a molecule or a molecular ion, would lower the index most along its bonds, and can halve the birefringence, though they hardly changed a carbonate's.", "The onsets rest on HSE06's gap, which is too narrow in such crystals, and leave out excitons, which lower a real edge and so take back much of that error, or reverse it. In our two tests, that gap lay 0.3 and 0.4 eV above the measured edge of absorption.", "Coordinates of k are in the reciprocal axes of the conventional cell.", "The remaining notes are on the crystal's structure and ground state.", "In a crystal of molecules, the gap in r²SCAN+rVV10 was typically 35 to 45% narrower than by G₀W₀ in our tests."], "structure": {"cell": {"a": 5.958, "b": 7.772, "c": 17.174, "alpha": 79.88, "beta": 88.14, "gamma": 86.59}, "sites": [["C", "1a", 0, 0, 0], ["C", "1a", 0.032, 0.7479, 0.3899], ["C", "1a", 0.0419, 0.0697, 0.2126], ["C", "1a", 0.0706, 0.3418, 0.9214], ["C", "1a", 0.0911, 0.0124, 0.0793], ["C", "1a", 0.2563, 0.9951, 0.2312], ["C", "1a", 0.3066, 0.9393, 0.0979], ["C", "1a", 0.3885, 0.9301, 0.1736], ["C", "1a", 0.4712, 0.4093, 0.1719], ["C", "1a", 0.4889, 0.2507, 0.6007], ["C", "1a", 0.4768, 0.7715, 0.7115], ["C", "1a", 0.5202, 0.4874, 0.0945], ["C", "1a", 0.5798, 0.2447, 0.5258], ["C", "1a", 0.5848, 0.7805, 0.6384], ["C", "1a", 0.582, 0.838, 0.7698], ["C", "1a", 0.6155, 0.3175, 0.6535], ["C", "1a", 0.6177, 0.4203, 0.2321], ["C", "1a", 0.7166, 0.5758, 0.0773], ["C", "1a", 0.7927, 0.3042, 0.5046], ["C", "1a", 0.7938, 0.8513, 0.6221], ["C", "1a", 0.7885, 0.9136, 0.7551], ["C", "1a", 0.8138, 0.5109, 0.215], ["C", "1a", 0.8287, 0.3782, 0.6343], ["C", "1a", 0.8624, 0.5886, 0.1373], ["C", "1a", 0.894, 0.9188, 0.6811], ["C", "1a", 0.9155, 0.3717, 0.5588], ["C", "1a", 0.9692, 0.5298, 0.2795], ["C", "1a", 0.9599, 0.0794, 0.137], ["H", "1a", 0.0553, 0.9766, 0.6693], ["H", "1a", 0.0794, 0.4206, 0.5416], ["H", "1a", 0.0971, 0.9363, 0.4538], ["H", "1a", 0.1219, 0.5922, 0.2555], ["H", "1a", 0.1046, 0.6043, 0.8786], ["H", "1a", 0.1263, 0.9476, 0.9619], ["H", "1a", 0.2578, 0.54, 0.3898], ["H", "1a", 0.3221, 0.9908, 0.2897], ["H", "1a", 0.3488, 0.709, 0.4308], ["H", "1a", 0.3432, 0.1687, 0.9291], ["H", "1a", 0.3198, 0.3382, 0.1852], ["H", "1a", 0.3253, 0.2025, 0.6184], ["H", "1a", 0.3155, 0.7138, 0.7225], ["H", "1a", 0.399, 0.3882, 0.9082], ["H", "1a", 0.4089, 0.887, 0.0531], ["H", "1a", 0.4066, 0.4788, 0.0475], ["H", "1a", 0.5558, 0.8721, 0.1873], ["H", "1a", 0.5796, 0.3571, 0.2923], ["H", "1a", 0.7539, 0.6354, 0.0168], ["H", "1a", 0.7929, 0.1381, 0.1231], ["H", "1a", 0.8287, 0.9549, 0.4121], ["H", "1a", 0.8649, 0.296, 0.4466], ["H", "1a", 0.8738, 0.8531, 0.5647], ["H", "1a", 0.8671, 0.9664, 0.8011], ["H", "1a", 0.8307, 0.5398, 0.8983], ["H", "1a", 0.9227, 0.4282, 0.6775], ["H", "1a", 0.8614, 0.9118, 0.0065], ["H", "1a", 0.937, 0.1201, 0.2572], ["H", "1a", 1.0137, 0.4051, 0.3173], ["H", "1a", 1.0152, 0.6586, 0.1242], ["O", "1a", 0.2118, 0.8206, 0.8524], ["O", "1a", 0.2802, 0.3055, 0.415], ["O", "1a", 0.2801, 0.0322, 0.5085], ["O", "1a", 0.2839, 0.6596, 0.5909], ["O", "1a", 0.3233, 0.2812, 0.7457], ["O", "1a", 0.53, 0.9423, 0.9062], ["O", "1a", 0.5306, 0.6293, 0.9022], ["O", "1a", 0.575, 0.0823, 0.4053], ["O", "1a", 0.5747, 0.7117, 0.5135], ["O", "1a", 0.6316, 0.3801, 0.7796], ["N", "1a", -0.0015, 0.5056, 0.8968], ["N", "1a", 0.2338, 0.6674, 0.3966], ["N", "1a", 0.2871, 0.2952, 0.9272], ["N", "1a", 0.4733, 0.7126, 0.5768], ["N", "1a", 0.5167, 0.326, 0.7321], ["N", "1a", 0.9833, 0.8907, 0.4197], ["S", "1a", 0.4171, 0.1592, 0.4579], ["S", "1a", 0.4538, 0.8077, 0.8657], ["S", "1a", 0.8186, 0.6757, 0.3389], ["S", "1a", 0.8604, 0.1948, 0.9443]], "relaxed_in": "r²SCAN+rVV10", "starting_structure": "a measured one from the Crystallography Open Database"}, "values": {"refractive_index_at_long_wavelengths": 1.77, "electronic_permittivity": 3.14, "refractive_index_at_589_nm": 1.82, "refractive_index_at_589_nm_by_polarisation": {"at 26° from b": 1.65, "at 37° from a": 1.87, "at 34° from c": 1.94}, "birefringence_at_long_wavelengths": 0.242, "birefringence_at_589_nm": 0.284, "abbe_number": 20, "onset_of_direct_absorption_at_1_per_μm_eV": 3.2, "onset_above_band_gap_eV": 0.28, "onset_of_direct_absorption_at_10_per_μm_eV": 4.27, "direct_absorption_at_589_nm_per_μm": 0, "efficiency_of_an_ideal_solar_cell_0.5_μm_thick_by_direct_absorption_percent": 2.1}, "ground_state": {"method": "r²SCAN+rVV10", "program": "dft", "energy_above_hull_meV_per_atom": 275, "magnetic_order": "none"}, "notes_on_the_results": {"notes": ["Every transition is moved up by 0.80 eV, which makes the least direct gap 2.93 eV, as in HSE06. That is also its band gap, to within 0.02 eV.", "The transition across r²SCAN+rVV10's least direct gap, at the zone-boundary point k = (0.5, 0, 0), is forbidden or nearly so: its Kane energy 2|p|²/m is under 0.01 eV. The first transition at that point whose mean Kane energy is 1 eV or more lies 2.45 eV higher.", "Some polarisation reaches 1 per μm at 3.15 eV, and at 3.81 eV all of them do, a spread of 0.65 eV. The first polarisation lies at 27° from c and the last at 44° from b, 68° apart. In between, the strongest absorption falls back to 1.2 per μm, at 3.37 eV.", "Up to 10 eV, the mean ε₂, smoothed by 0.1 eV, has peaks of 1.5 at 4.4 eV and 5.0 at 6.0 eV.", "Sunlight (AM1.5G) offers 2.3 mA/cm² above the band gap of 2.92 eV, of which a film 500 nm thick on a mirror, with no reflection at its front, absorbs 0.9. With only the radiative loss of a perfect absorber with that gap, a film's efficiency would be 2.1%."]}, "run_times": {"this_property": ["HSE06 single point with band energies (78 atoms, 12 k-points, bands at 7 k-points): 98 s on 32 vCPUs (Intel Xeon).", "r²SCAN+rVV10 single point with independent-particle optics (78 atoms, 24 k-points, 317 bands, k·p interpolation between the k-points): 62 s on 16 vCPUs (AMD EPYC).", "r²SCAN+rVV10 single point with independent-particle optics (78 atoms, 24 k-points, 1 k-point for the optics, 101 empty bands): 62 s on 16 vCPUs (AMD EPYC).", "Together these used 85 vCPU-minutes."]}}